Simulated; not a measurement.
{"material": "amorphous Si₉₅Y₅ oxynitride with 70% N", "family": "silicate glasses and oxynitrides", "design": {"base": "Si", "second": "Y", "second_percent": 5, "third": null, "third_percent": 0, "fourth": null, "fourth_percent": 0, "nitrogen": 70}, "nominal_atomic_percent": {"N": 41.58, "O": 17.82, "Si": 38.57, "Y": 2.03}, "method": "One cell of this glass, which learned potentials quenched from the melt and DFT then relaxed. One cell's values scatter about the glass's. Springs kept the hot anions from pairing. So fast a quench leaves more disorder than a real glass has, and the composition may really crystallise or unmix. VASP then calculated the cells in r²SCAN+rVV10 at one k-point, without spin. A cell counts as relaxed if no force is over 0.15 eV/Å. A learned potential proposes how the ions follow a strain or a field, and directions in which it slides are pinned. That can leave one cell's modulus a fifth too high. The moduli are Voigt's averages, an upper bound. Neighbours are counted within 1.32 times the cation's usual distance to its three nearest anions, and their means are over the cations. The mean bond length averages each kind of bond's median. The formation energy is from the elements' crystals and molecules, whose runs had their own cutoff and k-meshes, with no correction. The electrons' responses are plain r²SCAN's. The spectrum is of independent electrons on a finer mesh, with the empty bands raised by HSE06's shift. Tauc's line is fitted where α is 30,000 to 200,000 per cm, and no gap is given where it ends well below the cells' lowest transitions. The index is at 633 nm, from ε∞ in a finite field, with that spectrum's dispersion.", "check_against_measurements": {"summary": "Against measurements on dense films and bulk glasses of oxides and oxynitrides, this method's mean error, and its root-mean-square error in a change, were: density 1% low and 5% (45 cases); Young's modulus 18% low and 21% (29 cases); index 1% high and 3% (34 cases); dielectric constant κ 3% low and 37% (76 cases); Tauc gap 13% low and 23% (31 cases, and 1 with no value). Over amorphous materials of all sorts, they were 1% high and 2% for 50 bond lengths, and 1% high and 13% for 53 coordination numbers. No formation energy or thermal conductivity was compared.", "properties": {"density": {"bar": "met", "least_change_taken_as_resolved": "12%"}, "Young's modulus": {"bar": "missed, with an error in a change of 21% (23% among films), against a bar of 11% and 64% for predicting no change", "least_change_taken_as_resolved": "26%"}, "refractive index": {"bar": "missed, with an error in a change of 4.1% among films, against a bar of 3.5% and 19% for predicting no change", "least_change_taken_as_resolved": "7%"}, "dielectric constant κ": {"bar": "missed, with an error in a change of 37% (45% among films), against a bar of 15% and 90% for predicting no change", "least_change_taken_as_resolved": "45%"}, "Tauc gap": {"bar": "missed, with an error in a change of 23%, against a bar of 9% and 39% for predicting no change", "least_change_taken_as_resolved": "26%"}, "mean bond length": {"bar": "missed, with an error in a change of 2.7% among films, against a bar of 2% and 22% for predicting no change", "least_change_taken_as_resolved": "4%"}, "mean coordination number": {"bar": "missed, with an error in a change of 13% (15% among films), against a bar of 10% and 69% for predicting no change", "least_change_taken_as_resolved": "17%"}}}, "atoms_in_the_cell": {"N": 42, "O": 18, "Si": 39, "Y": 2}, "density_g_per_cm3": 3.034, "youngs_modulus_gpa": 193.732, "mean_coordination": 4.146, "mean_bond_length_angstrom": 1.773, "formation_energy_ev_per_atom": -1.617, "static_dielectric_constant": 7.937, "refractive_index": 1.901, "tauc_gap_ev": 4.885, "bulk_modulus_gpa": 134.049, "shear_modulus_gpa": 76.931, "electronic_dielectric_constant": 3.525, "hse06_gap_between_levels_at_gamma_ev": 4.648, "failures": [], "structure_from_the_learned_potential": {"cubic_cell_side_angstrom": 10.575, "positions_angstrom": {"N": [[9.396, 6.732, 1.754], [9.558, 1.851, 4.543], [4.99, 3.457, 7.137], [3.641, 5.529, 8.049], [1.924, 3.42, 7.544], [9.702, 0.748, 2.14], [7.311, 0.057, 4.915], [7.009, 2.154, 8.755], [8.102, 4.459, 8.194], [7.021, 7.856, 0.604], [3.611, 3.189, 9.763], [1.359, 6.693, 1.13], [6.168, 5.895, 5.635], [5.675, 8.835, 6.544], [0.812, 0.789, 6.782], [8.402, 10.457, 7.478], [5.238, 3.772, 1.617], [7.686, 4.896, 3.035], [3.044, 8.037, 7.511], [9.919, 9.787, 4.965], [7.417, 2.647, 6.003], [1.331, 5.92, 6.211], [9.615, 2.343, 7.953], [2.749, 4.76, 2.58], [1.241, 6.652, 8.883], [1.736, 2.309, 1.372], [1.136, 4.296, 0.115], [3.552, 5.796, 0.207], [1.521, 0.817, 3.705], [6.008, 4.781, 9.843], [9.673, 4.277, 5.761], [3.601, 2.158, 3.341], [7.907, 3.184, 0.627], [10.388, 4.169, 2.848], [1.375, 3.284, 4.85], [0.338, 9.029, 7.979], [7.387, 2.074, 2.826], [9.05, 6.85, 9.462], [3.394, 7.897, 2.138], [5.334, 4.189, 4.123], [9.498, 6.717, 7.086], [5.903, 6.956, 3.078]], "O": [[3.059, 9.867, 5.673], [7.843, 8.052, 5.474], [0.722, 9.119, 2.294], [2.836, 10.52, 8.186], [3.989, 7.774, 4.802], [6.919, 6.989, 7.872], [2.035, 9.083, 10.201], [5.503, 9.297, 2.719], [9.876, 8.598, 0.344], [4.523, 8.824, 10.37], [8.848, 0.866, 10.289], [3.186, 1.698, 5.979], [8.079, 8.822, 2.976], [1.187, 1.734, 9.422], [3.062, 10.566, 1.416], [3.421, 4.697, 5.529], [5.687, 0.771, 6.996], [9.809, 6.376, 4.287]], "Si": [[10.313, 3.351, 4.427], [10.333, 7.422, 8.433], [6.601, 7.397, 6.297], [6.205, 2.294, 7.223], [7.266, 3.682, 9.587], [10.1, 10.139, 6.739], [3.983, 8.651, 6.181], [8.299, 6.109, 8.155], [3.589, 3.847, 8.145], [3.331, 9.069, 0.79], [2.352, 6.463, 7.558], [2.496, 0.419, 6.669], [1.751, 5.834, 10.288], [8.46, 1.21, 8.686], [0.17, 7.806, 1.605], [7.816, 1.7, 4.527], [10.389, 0.524, 3.742], [4.174, 3.726, 2.962], [2.898, 6.311, 1.759], [1.255, 3.984, 1.876], [4.63, 4.331, 0.108], [8.326, 9.283, 4.503], [6.363, 5.565, 3.908], [2.079, 9.088, 8.523], [5.011, 4.556, 5.789], [8.613, 7.46, 0.392], [2.011, 2.852, 10.335], [6.782, 10.257, 6.514], [2.425, 1.999, 4.577], [4.598, 8.045, 3.317], [2.564, 1.196, 2.364], [0.729, 2.159, 7.856], [9.29, 5.543, 2.927], [6.959, 3.577, 2.066], [1.94, 4.336, 6.039], [10.224, 5.922, 5.806], [8.477, 1.686, 1.422], [6.726, 8.251, 2.21], [8.717, 3.438, 6.921]], "Y": [[5.273, 7.003, 9.542], [0.286, 10.544, 0.457]]}}, "structure_relaxed_by_dft": {"cubic_cell_side_angstrom": 10.557, "positions_angstrom": {"N": [[9.37, 6.732, 1.75], [9.537, 1.834, 4.533], [4.983, 3.446, 7.129], [3.619, 5.51, 8.03], [1.904, 3.41, 7.534], [9.682, 0.738, 2.139], [7.3, 0.047, 4.917], [6.997, 2.151, 8.742], [8.1, 4.445, 8.18], [7.003, 7.886, 0.586], [3.604, 3.18, 9.749], [1.352, 6.678, 1.123], [6.163, 5.881, 5.625], [5.673, 8.814, 6.549], [0.815, 0.783, 6.765], [8.385, 10.436, 7.474], [5.228, 3.779, 1.613], [7.675, 4.883, 3.034], [3.041, 8.028, 7.501], [9.903, 9.76, 4.964], [7.4, 2.637, 5.996], [1.331, 5.909, 6.195], [9.594, 2.327, 7.937], [2.745, 4.745, 2.572], [1.239, 6.659, 8.868], [1.737, 2.295, 1.369], [1.137, 4.276, 0.104], [3.544, 5.786, 0.206], [1.519, 0.814, 3.699], [5.996, 4.789, 9.805], [9.646, 4.273, 5.742], [3.602, 2.152, 3.338], [7.876, 3.176, 0.624], [10.363, 4.158, 2.828], [1.365, 3.278, 4.835], [0.333, 9.024, 7.979], [7.373, 2.069, 2.824], [9.027, 6.841, 9.449], [3.381, 7.882, 2.146], [5.33, 4.183, 4.112], [9.487, 6.707, 7.078], [5.899, 6.959, 3.068]], "O": [[3.081, 9.862, 5.654], [7.83, 8.023, 5.458], [0.72, 9.104, 2.314], [2.839, 10.499, 8.172], [3.996, 7.75, 4.804], [6.904, 6.968, 7.866], [2.019, 9.066, 10.194], [5.485, 9.302, 2.718], [9.868, 8.597, 0.335], [4.496, 8.815, 10.342], [8.842, 0.871, 10.279], [3.184, 1.705, 5.976], [8.066, 8.824, 2.965], [1.182, 1.709, 9.407], [3.059, 10.55, 1.404], [3.419, 4.661, 5.512], [5.675, 0.76, 6.994], [9.806, 6.369, 4.268]], "Si": [[10.286, 3.338, 4.408], [10.307, 7.423, 8.431], [6.594, 7.379, 6.29], [6.191, 2.283, 7.215], [7.253, 3.683, 9.568], [10.083, 10.121, 6.73], [3.985, 8.637, 6.177], [8.29, 6.094, 8.141], [3.573, 3.825, 8.127], [3.312, 9.045, 0.798], [2.345, 6.456, 7.538], [2.495, 0.419, 6.655], [1.743, 5.819, 10.259], [8.44, 1.205, 8.68], [0.17, 7.796, 1.604], [7.795, 1.688, 4.526], [10.374, 0.497, 3.733], [4.165, 3.721, 2.956], [2.888, 6.296, 1.759], [1.252, 3.974, 1.868], [4.624, 4.33, 0.098], [8.313, 9.262, 4.499], [6.354, 5.561, 3.896], [2.071, 9.072, 8.517], [5.01, 4.538, 5.779], [8.592, 7.468, 0.388], [2.006, 2.833, 10.313], [6.782, 10.234, 6.522], [2.421, 1.998, 4.571], [4.59, 8.038, 3.314], [2.567, 1.19, 2.368], [0.722, 2.149, 7.84], [9.272, 5.533, 2.912], [6.937, 3.571, 2.063], [1.933, 4.323, 6.024], [10.209, 5.915, 5.79], [8.459, 1.678, 1.426], [6.717, 8.262, 2.198], [8.701, 3.427, 6.904]], "Y": [[5.261, 7.019, 9.505], [0.302, 10.551, 0.456]]}}, "run_times": ["melt and quench on the learned potential PET-MAD-S 1.6 (with VASP's single points, to correct its pressure), 6 runs (101 atoms): 5,508 to 5,727 s each on 4 vCPUs (AMD EPYC).", "r²SCAN+rVV10 relaxation in VASP, 6 runs (101 atoms): 173 to 13,468 s each on 16 vCPUs (AMD EPYC, Intel Xeon).", "r²SCAN response to a field in VASP, 4 runs (101 atoms): 782 to 1,420 s each on 16 vCPUs (AMD EPYC).", "r²SCAN+rVV10 force constants in VASP, 4 runs (101 atoms): 385 to 915 s each on 16 vCPUs (AMD EPYC, Intel Xeon).", "r²SCAN+rVV10 elastic constants in VASP, 5 runs (101 atoms): 467 to 967 s each on 16 vCPUs (AMD EPYC, Intel Xeon).", "HSE06 levels in VASP, 4 runs (101 atoms): 80 to 133 s each on 16 vCPUs (AMD EPYC).", "r²SCAN optical spectrum in VASP, 4 runs (101 atoms): 314 to 758 s each on 16 vCPUs (AMD EPYC, Intel Xeon)."]}